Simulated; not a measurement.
{"formula": "Gd2Pt4ZnSi3", "space_group": "P-4m2", "property": "Mössbauer parameters", "of": {"nucleus": "155Gd"}, "method": {"name": "r²SCAN", "program": "dft", "known_error": "In our tests its isomer shifts missed 17 measured ones by 0.02 mm/s on average, of a range of 0.7."}, "notes": ["The parameters are for atoms at rest. Velocities are for the γ ray of 86.5 keV. The coupling is eQVzz, for the ground level's tabulated quadrupole moment Q of +1270 mb (Stone, IAEA, INDC(NDS)-0833, 2021).", "The isomer shift is against a source in SmPd₃, from the density at the nucleus by a straight line that is fitted to the measured shifts of 17 sites. Thirteen of those sites are in closely related silicides, and none is in an oxide. In our tests on three metals, Vzz was 0.4 to 1.6 times the measured one.", "Spin–orbit coupling is left out, which can move the gradients at and beside Gd and Pt. In our tests it moved some heavy elements' by next to nothing, and Bi's in Bi₂Se₃ by over half.", "The gradients are those of the magnetic state, whose order, uneven filling of the orbitals or slight distortion can give a site a gradient or an asymmetry that the structure's symmetry forbids.", "The remaining notes are on the crystal's structure and ground state.", "r²SCAN can choose the wrong magnetic order in a metal."], "structure": {"cell": {"a": 4.193, "c": 9.978}, "sites": [["Gd", "2g", 0, 0.5, 0.254], ["Pt", "1a", 0, 0, 0], ["Pt", "1b", 0.5, 0.5, 0], ["Pt", "2g", 0, 0.5, 0.635], ["Zn", "1c", 0.5, 0.5, 0.5], ["Si", "1d", 0, 0, 0.5], ["Si", "2g", 0, 0.5, 0.87]], "relaxed_in": "r²SCAN", "starting_structure": "a guess, made by putting other elements into another crystal's structure, and relaxing or resizing it with learned potentials"}, "values": {"sites": {"Gd": {"isomer_shift_mm_per_s": 0.58, "quadrupole_coupling_mm_per_s": 3.02, "Vzz_1e21_V_per_m2": 6.85, "asymmetry": 0.19, "Vzz_axis": "along c"}}}, "ground_state": {"method": "r²SCAN", "program": "dft", "energy_above_hull_meV_per_atom": 0, "magnetic_order": "antiferromagnetic"}, "notes_on_the_results": {"notes": ["No hyperfine field is given, since in our tests at Eu and Gd its contact part was 3 to 8 times the whole measured field."]}, "run_times": {"this_property": ["r²SCAN single point with electric field gradients, 2 runs (20 atoms, spin-polarised): 3.9 min (294 k-points) and 9.1 min (576 k-points) on 16 vCPUs (Intel Xeon)."]}}